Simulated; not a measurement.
{"material": "amorphous Hf₅₂Ta₄₈ oxide", "family": "amorphous high-κ oxides", "design": {"base": "Ta", "second": "Hf", "second_percent": 52, "third": null, "third_percent": 0, "fourth": null, "fourth_percent": 0, "nitrogen": 0}, "nominal_atomic_percent": {"Hf": 16.05, "O": 69.14, "Ta": 14.81}, "method": "One cell of this glass, which learned potentials quenched from the melt and DFT then relaxed. One cell's values scatter about the glass's. Springs kept the hot anions from pairing. So fast a quench leaves more disorder than a real glass has, and the composition may really crystallise or unmix. VASP then calculated the cells in r²SCAN+rVV10 at one k-point, without spin. A cell counts as relaxed if no force is over 0.15 eV/Å. A learned potential proposes how the ions follow a strain or a field, and directions in which it slides are pinned. That can leave one cell's modulus a fifth too high. The moduli are Voigt's averages, an upper bound. Neighbours are counted within 1.32 times the cation's usual distance to its three nearest anions, and their means are over the cations. The mean bond length averages each kind of bond's median. The formation energy is from the elements' crystals and molecules, whose runs had their own cutoff and k-meshes, with no correction. The electrons' responses are plain r²SCAN's. The spectrum is of independent electrons on a finer mesh, with the empty bands raised by HSE06's shift. Tauc's line is fitted where α is 30,000 to 200,000 per cm, and no gap is given where it ends well below the cells' lowest transitions. The index is at 633 nm, from ε∞ in a finite field, with that spectrum's dispersion.", "check_against_measurements": {"summary": "Against measurements on dense films and bulk glasses of oxides and oxynitrides, this method's mean error, and its root-mean-square error in a change, were: density 1% low and 5% (45 cases); Young's modulus 18% low and 21% (29 cases); index 1% high and 3% (34 cases); dielectric constant κ 3% low and 37% (76 cases); Tauc gap 13% low and 23% (31 cases, and 1 with no value). Over amorphous materials of all sorts, they were 1% high and 2% for 50 bond lengths, and 1% high and 13% for 53 coordination numbers. No formation energy or thermal conductivity was compared.", "properties": {"density": {"bar": "met", "least_change_taken_as_resolved": "12%"}, "Young's modulus": {"bar": "missed, with an error in a change of 21% (23% among films), against a bar of 11% and 64% for predicting no change", "least_change_taken_as_resolved": "26%"}, "refractive index": {"bar": "missed, with an error in a change of 4.1% among films, against a bar of 3.5% and 19% for predicting no change", "least_change_taken_as_resolved": "7%"}, "dielectric constant κ": {"bar": "missed, with an error in a change of 37% (45% among films), against a bar of 15% and 90% for predicting no change", "least_change_taken_as_resolved": "57%"}, "Tauc gap": {"bar": "missed, with an error in a change of 23%, against a bar of 9% and 39% for predicting no change", "least_change_taken_as_resolved": "26%"}, "mean bond length": {"bar": "missed, with an error in a change of 2.7% among films, against a bar of 2% and 22% for predicting no change", "least_change_taken_as_resolved": "4%"}, "mean coordination number": {"bar": "missed, with an error in a change of 13% (15% among films), against a bar of 10% and 69% for predicting no change", "least_change_taken_as_resolved": "17%"}}}, "atoms_in_the_cell": {"Hf": 16, "O": 67, "Ta": 14}, "density_g_per_cm3": 8.413, "youngs_modulus_gpa": 93.893, "mean_coordination": 5.9, "mean_bond_length_angstrom": 2.043, "formation_energy_ev_per_atom": -3.351, "bulk_modulus_gpa": 78.934, "shear_modulus_gpa": 36.064, "failures": [], "structure_from_the_learned_potential": {"cubic_cell_side_angstrom": 10.899, "positions_angstrom": {"Hf": [[8.998, 2.167, 10.492], [3.878, 1.921, 1.692], [4.858, 3.079, 6.072], [9.48, 5.743, 0.786], [4.293, 6.28, 4.722], [4.006, 9.971, 3.532], [9.175, 8.991, 0.358], [6.978, 9.896, 2.804], [4.037, 5.485, 1.338], [6.232, 0.606, 10.804], [6.908, 3.817, 1.588], [0.731, 5.489, 3.263], [0.464, 8.687, 8.566], [1.453, 8.432, 1.26], [3.585, 3.124, 9.35], [7.136, 0.445, 5.726]], "O": [[5.186, 7.416, 6.393], [8.175, 7.177, 10.592], [0.536, 5.015, 1.301], [8.21, 0.612, 3.762], [8.158, 3.43, 3.2], [3.212, 3.43, 4.817], [5.377, 8.877, 2.642], [2.11, 4.514, 8.717], [7.396, 7.941, 7.248], [2.93, 4.207, 0.155], [6.271, 10.418, 7.293], [5.705, 8.15, 9.349], [5.729, 4.836, 0.076], [2.534, 9.746, 2.216], [0.378, 3.621, 3.984], [4.098, 1.192, 6.311], [3.315, 1.096, 3.574], [2.309, 10.058, 5.204], [8.491, 4.06, 0.165], [3.243, 5.582, 6.461], [1.85, 9.137, 10.217], [4.909, 3.618, 2.203], [8.305, 6.486, 5.333], [7.555, 5.793, 1.757], [3.689, 9.723, 7.786], [5.798, 10.627, 4.483], [10.834, 10.017, 1.329], [2.439, 0.761, 0.38], [3.102, 5.613, 3.143], [10.552, 8.797, 4.938], [10.503, 5.212, 9.932], [1.398, 1.628, 5.926], [1.109, 7.554, 3.057], [0.246, 4.572, 6.863], [6.01, 6.417, 3.661], [1.096, 6.277, 5.175], [5.06, 7.105, 0.748], [9.667, 2.682, 8.599], [7.532, 10.175, 0.785], [1.699, 7.933, 6.796], [9.828, 9.446, 9.503], [9.845, 2.043, 1.681], [2.427, 6.697, 0.576], [9.684, 6.015, 2.986], [5.241, 0.463, 1.899], [10.608, 7.507, 0.556], [4.617, 10.396, 10.127], [4.809, 3.492, 7.959], [10.09, 7.719, 7.343], [7.29, 1.997, 0.967], [8.778, 10.298, 6.409], [1.414, 6.845, 8.943], [6.356, 5.828, 8.591], [10.864, 1.305, 10.579], [4.726, 2.119, 10.689], [1.866, 2.432, 2.103], [0.258, 1.027, 3.475], [2.816, 1.417, 8.614], [9.42, 2.3, 5.586], [3.439, 8.068, 4.411], [8.295, 8.291, 2.207], [7.681, 8.689, 4.45], [8.185, 4.646, 7.143], [5.709, 4.988, 5.754], [1.312, 10.446, 8.072], [6.623, 2.301, 5.855], [7.651, 1.081, 9.541]], "Ta": [[1.604, 5.927, 7.138], [2.871, 10.655, 9.69], [2.521, 0.316, 6.705], [7.857, 6.865, 3.446], [1.385, 5.42, 10.346], [9.629, 3.52, 7.011], [6.893, 6.06, 6.819], [0.603, 0.968, 1.397], [1.843, 2.308, 4.167], [1.435, 8.257, 4.888], [8.933, 8.508, 6.068], [9.385, 2.075, 3.625], [6.356, 6.61, 10.394], [5.405, 8.848, 7.656]]}}, "structure_relaxed_by_dft": {"cubic_cell_side_angstrom": 10.844, "positions_angstrom": {"Hf": [[8.959, 2.129, 10.444], [3.851, 1.91, 1.694], [4.836, 3.081, 6.041], [9.436, 5.709, 0.725], [4.247, 6.24, 4.713], [4.009, 9.934, 3.516], [9.12, 8.939, 0.316], [6.962, 9.872, 2.78], [4.016, 5.456, 1.374], [6.201, 0.597, 10.731], [6.864, 3.775, 1.581], [0.712, 5.456, 3.25], [0.461, 8.652, 8.515], [1.444, 8.397, 1.247], [3.616, 3.141, 9.321], [7.124, 0.469, 5.712]], "O": [[5.167, 7.393, 6.363], [8.2, 7.147, 10.466], [0.537, 4.984, 1.298], [8.162, 0.627, 3.747], [8.125, 3.468, 3.18], [3.169, 3.458, 4.81], [5.369, 8.827, 2.62], [2.138, 4.503, 8.68], [7.367, 7.9, 7.222], [2.911, 4.167, 0.195], [6.255, 10.385, 7.288], [5.762, 8.125, 9.361], [5.639, 4.76, 0.063], [2.459, 9.748, 2.246], [0.291, 3.579, 3.963], [4.097, 1.197, 6.296], [3.307, 1.115, 3.586], [2.304, 10.029, 5.171], [8.433, 4.023, 0.147], [3.245, 5.562, 6.46], [1.833, 9.096, 10.16], [4.884, 3.598, 2.229], [8.212, 6.43, 5.276], [7.452, 5.811, 1.595], [3.67, 9.69, 7.764], [5.777, 10.553, 4.49], [10.754, 9.934, 1.316], [2.447, 0.773, 0.391], [3.012, 5.572, 3.144], [10.489, 8.783, 4.892], [10.463, 5.122, 9.856], [1.365, 1.632, 5.924], [1.067, 7.507, 3.022], [0.259, 4.537, 6.819], [5.912, 6.307, 3.548], [1.098, 6.261, 5.141], [5.019, 7.07, 0.746], [9.656, 2.646, 8.583], [7.534, 10.156, 0.774], [1.688, 7.924, 6.752], [9.761, 9.433, 9.409], [9.805, 2.016, 1.682], [2.427, 6.668, 0.588], [9.578, 5.971, 2.925], [5.215, 0.45, 1.915], [10.588, 7.458, 0.498], [4.611, 10.321, 10.069], [4.845, 3.481, 7.929], [10.054, 7.627, 7.288], [7.261, 1.965, 0.977], [8.741, 10.226, 6.386], [1.398, 6.815, 8.904], [6.305, 5.799, 8.585], [10.829, 1.264, 10.529], [4.726, 2.11, 10.656], [1.85, 2.439, 2.117], [0.263, 1.003, 3.472], [2.834, 1.443, 8.576], [9.333, 2.247, 5.592], [3.426, 8.033, 4.358], [8.229, 8.238, 2.151], [7.649, 8.609, 4.397], [8.151, 4.625, 7.141], [5.675, 4.971, 5.711], [1.305, 10.43, 8.059], [6.601, 2.326, 5.786], [7.592, 1.094, 9.456]], "Ta": [[1.586, 5.911, 7.105], [2.862, 10.612, 9.628], [2.518, 0.327, 6.687], [7.774, 6.813, 3.382], [1.396, 5.388, 10.309], [9.587, 3.483, 7.0], [6.854, 6.023, 6.808], [0.62, 0.925, 1.407], [1.826, 2.301, 4.167], [1.429, 8.247, 4.834], [8.892, 8.442, 6.017], [9.355, 2.103, 3.618], [6.363, 6.532, 10.411], [5.414, 8.803, 7.669]]}}, "run_times": ["melt and quench on the learned potential PET-MAD-S 1.6, 6 runs (97 to 104 atoms): 7,103 to 10,073 s each on 4 vCPUs (AMD EPYC).", "r²SCAN+rVV10 relaxation in VASP, 6 runs (97 to 104 atoms): 441 to 1,561 s each on 16 vCPUs (AMD EPYC, Intel Xeon).", "r²SCAN response to a field in VASP, 4 runs (97 to 104 atoms): 885 to 1,838 s each on 16 vCPUs (AMD EPYC, Intel Xeon).", "r²SCAN+rVV10 force constants in VASP, 4 runs (97 to 104 atoms): 678 to 905 s each on 16 vCPUs (AMD EPYC).", "r²SCAN+rVV10 elastic constants in VASP, 6 runs (97 to 104 atoms): 747 to 1,213 s each on 16 vCPUs (AMD EPYC, Intel Xeon).", "HSE06 levels in VASP, 4 runs (97 to 104 atoms): 190 to 305 s each on 16 vCPUs (Intel Xeon).", "r²SCAN optical spectrum in VASP, 4 runs (97 to 104 atoms): 444 to 623 s each on 16 vCPUs (Intel Xeon)."]}